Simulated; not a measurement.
{"formula": "V2CrMn3", "space_group": "P4/mmm", "property": "optical response and colour of a metal", "method": {"name": "r²SCAN", "program": "dft", "known_error": "In our tests on 21 metals, its reflectance near 633 nm missed the measured one by 4 percentage points in the median, but by 19 to 28 in copper, TiN and AuAl₂, and in an earlier test by 38 in VN."}, "notes": ["The spectrum is that of independent particles, without local fields or spin–orbit coupling. The free electrons' damping isn't calculated, but taken as 0.1 eV. The transitions between bands are smeared by 0.1 eV, and their lifetimes, which would smooth peaks and dips, are left out.", "A reflectance is a flat surface's at normal incidence, and the colour is that of its mirror reflection in daylight. They and ε are means over polarisations. The film is free-standing and has that mean ε, and the sunlight is AM1.5G. The sphere is far smaller than the wavelength, and a value for a range is a mean over photon energy. The dip is the lowest clear local minimum from 390 to 750 nm, and its place is only rough.", "These are the figures of the magnetic order that is given, and can change much with that order. The plasma energy and colour can be far off if the moments are false.", "The lowest plasmon is taken as the first energy at which ε₁ rises through zero with an ε₂ under 2, or under 5 if that zero is sharp. The strongest peak of energy loss can lie far higher. Over 8 eV ε₁ often grazes zero, so the plasmon can be many eV wide, and another zero could have counted. Its energy hasn't been tested against measurement.", "The remaining notes are on the crystal's structure and ground state.", "r²SCAN can give a metal moments that are too large, or that the real one lacks, and can choose the wrong order.", "r²SCAN's large moments on V or Mn made several metals' volumes over 5% too large in our tests."], "structure": {"cell": {"a": 3.012, "c": 9.044}, "sites": [["V", "2g", 0, 0, 0.3331], ["Cr", "1a", 0, 0, 0], ["Mn", "1d", 0.5, 0.5, 0.5], ["Mn", "2h", 0.5, 0.5, 0.1712]], "relaxed_in": "r²SCAN", "starting_structure": "a calculated one from the Alexandria database"}, "values": {"unscreened_plasma_energy_of_free_electrons_eV": 4.61, "polarisation_of_plasmon_and_onset": "none, as they are those of the mean ε", "lowest_plasmon_eV": 15.32, "interband_onset_eV": null, "reflectance_percent": {"450 nm": 44, "550 nm": 46, "633 nm": 54, "650 nm": 54}, "permittivity_at_633_nm": {"ε1": 1.7, "ε2": 22}, "dip_in_reflectance": {"wavelength_nm": 510, "reflectance_percent": 43}, "interband_ε2": {"0.5 eV": 35, "0.75 eV": 15, "1 eV": 10, "1.25 eV": 17, "1.5 eV": 20, "2 eV": 20, "3 eV": 20, "5 eV": 10}, "colour_CIELAB": {"L*": 74, "a*": 6, "b*": 3, "C*": 6}, "sunlight_absorbed_by_an_opaque_piece_percent": 47, "daylight_through_a_10_nm_film_percent": 27, "width_of_hyperbolic_range_eV": 0.0, "absorption_of_a_small_sphere_in_water_um2_per_um3": {"400 to 700 nm": 11, "700 to 1350 nm": 6.2}, "mean_interband_ε2_from_800_to_2500_nm": 17}, "ground_state": {"method": "r²SCAN", "program": "dft", "energy_above_hull_meV_per_atom": 0, "magnetic_order": "ferrimagnetic"}, "notes_on_the_results": {"notes": ["The mean ε₁ first rises through zero at 1.05 eV, but with an ε₂ of 12 that is too damped to count as a plasmon. The lowest zero that is sharp, or has little loss, is the plasmon at 15.32 eV.", "Up to 8 eV, the mean ε₂ of the transitions between bands has local peaks of 25 at 1.8 eV, 21 at 3.2 eV and 4.7 at 7.4 eV. It is already over 1 at 0.3 eV, the lowest energy that is looked at, so no onset is given. A clear window, in which it stays under 1 just above the plasmon, is looked for only where the plasmon lies under 5 eV.", "At 633 nm, depending on the polarisation, it reflects 53% across c and 56% along c, a contrast of 4 points by the unrounded values.", "Between 0.5 and 5 eV, a small sphere of it in water absorbs with its most prominent peak at 1.01 eV, where its cross-section for each volume is 9.2 μm² per μm³ and ε is −2.2 + 9.2i for the polarisation that absorbs most. By 5 eV that cross-section has risen further, to 45. The sphere's plasmon needs ε₁ near −3.5 and a small ε₂.", "From 3.72 eV to 3.80 eV, ε₁ is negative for one polarisation and positive for another. But to count as hyperbolic it has to be larger in size than ε₂ in both, and no such range is 0.05 eV wide. Within that stretch it comes nearest at 3.76 eV, where ε is −0.82 + 20i across c and 0.83 + 21i along c."]}, "run_times": {"this_property": ["r²SCAN single point with independent-particle optics (6 atoms, 1,024 k-points, 103 bands, k·p interpolation between the k-points, spin-polarised): 2.4 min on 4 vCPUs (AMD EPYC)."]}}